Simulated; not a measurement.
{"formula": "Bi6MgO8(SO4)2", "space_group": "C2", "property": "point defect", "of": {"defect": "Bi vacancy", "site": ["Bi", "4c", 0.1608, 0.5787, 0.9906]}, "method": {"name": "HSE06 supercell at one k-point, with the atoms held where r²SCAN left them after a search in PBEsol, and corrected for its size", "program": "VASP 6.6.1, with our DFT code for the band gap and the permittivities, and pydefect 0.10.1 for the correction", "known_error": "This sort of defect wasn't checked systematically, but donors' levels deeper than 0.1 eV were 0.3 eV from measured ones on average, and anion vacancies' 0.5 eV; it binds localised holes less deeply than our study in r²SCAN, by up to 2 eV in the widest gaps."}, "notes": ["Only the nearest neighbours are listed, so longer bonds may be left out.", "In such a compound of Bi, HSE06's gap may be too wide as well as too narrow, and the levels' depths err with it.", "The remaining notes are on the crystal's structure and ground state.", "With spin–orbit coupling a gap in r²SCAN is usually too narrow, so it needn't be nearer the real one than the gap without."], "caution": "Some of these results are doubtful; see the notes after them.", "structure": {"cell": {"a": 15.557, "b": 5.543, "c": 11.347, "beta": 131.85}, "sites": [["Bi", "4c", 0.0221, 0, 0.6947], ["Bi", "4c", 0.1535, 0.5054, 0.6457], ["Bi", "4c", 0.1608, 0.5787, 0.9906], ["Mg", "2a", 0, 0.9898, 0], ["S", "4c", 0.142, 0.4674, 0.2733], ["O", "2b", 0, 0.2774, 0.5], ["O", "2b", 0, 0.7558, 0.5], ["O", "4c", 0.0696, 0.4965, 0.3145], ["O", "4c", 0.093, 0.9313, 0.9436], ["O", "4c", 0.1061, 0.2437, 0.1776], ["O", "4c", 0.1192, 0.6775, 0.1723], ["O", "4c", 0.1622, 0.7286, 0.8111], ["O", "4c", 0.1729, 0.2339, 0.8141], ["O", "4c", 0.2348, 0.9551, 0.5871]], "relaxed_in": "r²SCAN", "starting_structure": "a guess, made by putting other elements into another crystal's structure, and relaxing or resizing it with learned potentials"}, "values": {"host_band_gap_eV": 4.3, "stable_charges": null, "transition_levels": [{"charges": "+2/0", "above_valence_band_eV": 1.08, "below_conduction_band_eV": 3.23}, {"charges": "0/-3", "above_valence_band_eV": null, "below_conduction_band_eV": null}]}, "ground_state": {"method": "r²SCAN", "program": "our DFT code", "energy_above_hull_meV_per_atom": 0, "magnetic_order": "none"}, "notes_on_the_results": {"notes": ["Charges from +3 to −3 were calculated, in a supercell of 75 atoms whose images lie 11.3 Å apart. There, at one mean-value k-point, away from Γ, VASP relaxed 57 defect structures with PBEsol, and then, with r²SCAN, the best at each charge that the defect held. A relaxation stops, often at its first step in the second functional, once it is predicted to gain under 4 meV more in the first or 8 meV in the second, and that gain is counted. One that runs out of steps may have up to 50 meV left. The size correction (after Kumagai and Oba) uses a static permittivity of 13 to 28 by axis. Of three sites it is on the one that is lowest at a charge of −3, by 0.34 and 0.59 eV in PBEsol. Its other charges were started only there, and on another site its levels may differ.", "VASP then ran HSE06 on seven of the defect's structures and on the perfect cell, with the atoms held. Those are the states that were stable in r²SCAN or might become so, and the hybrid hasn't tested any other charge. The valence-band top is the perfect cell's highest level, moved by r²SCAN's step from its k-point to the true top, and the gap of 4.3 eV is HSE06's by our DFT code. These values leave out spin–orbit coupling, which narrows the ground state's gap by 0.33 eV.", "The study in r²SCAN has these doubts. The closed shell at a charge of −1 came out unstable beside a stable open one, from whose structure it wasn't started. So a lower form or spin of it may have been missed, and its energy and levels aren't settled. By this method a hole also traps itself in the perfect crystal, by 0.67 eV, so no more than the rest of its depth binds it to the defect. The hybrid ran only on its structures, so a level beside a charge of −1 isn't settled here either.", "As the Fermi level rises through the gap, the defect's charge seems to go from +2 to 0, then −3. (+2/0) lies 1.08 eV above the valence-band top and 3.23 eV below the conduction-band bottom. It takes more than one electron at once, but there the charge +1 lies 0.02 eV higher, so near that a negative U isn't shown. (0/−3) isn't settled, and came out 1.69 eV above the valence-band top and 2.61 eV below the conduction-band bottom. It takes more than one electron at once (negative U), and there the charge −1 lies 0.38 eV higher and −2 lies 0.20 eV higher.", "Counting from the valence-band top, the study from r²SCAN's energies, in the same gap, has (+2/+1) at 0.96 eV; (+1/0) at 1.04 eV; (0/−2) at 1.56 eV; (−2/−3) at 1.70 eV. That study's energy at a charge of −2 isn't plain r²SCAN's, whose self-interaction tends to spread a carrier. The trapped hole's energy is taken from its orbital, as calculated in the same structure without that carrier. Not all of that study's levels are settled.", "At a charge of −3, its 3 nearest O (at first 2.11 to 2.21 Å away) move about 0.25 Å outwards. At a charge of 0, with one unpaired electron and 94% of the atoms' spin on two O, one O atom nearby moves 1.4 Å, and then has 1 O at 1.33 Å. At a charge of +2, with one unpaired electron and 96% of the atoms' spin on three O, one O atom nearby moves 2.3 Å, into the empty site, and then has 2 O at 1.34 to 1.38 Å.", "At a charge of +1, HSE06 leaves a force of 1.7 eV/Å, net of any in the perfect cell, on an atom of a localised state that misses being stable by 0.02 eV, so that state might gain up to some tenths of an eV by relaxing. With self-interaction taken out, the study in r²SCAN traps a hole 1.70 eV from the valence-band top, at a charge of −2. Methods can differ by half an eV or more on such a carrier, even on one structure.", "At a charge of +3, +1 and −1 at least one starting structure didn't settle, or rearranged the whole cell, and is left out. At a charge of −1 or above, the vacancy's holes can bond the anions around it in many ways. So further starting structures brought those anions together, or moved one towards the empty site. The most promising new structures, if any, were also relaxed in r²SCAN, and count where it finds them clearly lower. A still lower one isn't ruled out.", "The remaining notes are on the crystal's structure and ground state.", "Without spin–orbit coupling, a wide gap in r²SCAN of an oxide of Bi is typically within about 10% of the measured edge of absorption."]}, "run_times": {"this_property": ["Our DFT code, r²SCAN single point (25 atoms, 24 k-points): 19 s on 4 vCPUs (Intel Xeon).", "Our DFT code, HSE06 single point with band energies (25 atoms, 24 k-points, bands at 1 k-point): 2.5 min on 16 vCPUs (Intel Xeon).", "Our DFT code, r²SCAN single point with band energies (25 atoms, 72 k-points, bands at 4 k-points): 15 s on 16 vCPUs (Intel Xeon).", "Our DFT code, r²SCAN DFPT Γ-point phonons, permittivity and Born charges with their ground state (25 atoms, 24 k-points, further k-points of its own for the field's response): 2.3 min on 16 vCPUs (Intel Xeon).", "pydefect, finite-size charge corrections, 81 runs: 1 to 5 s each on 4 vCPUs, summing to 3.1 min.", "Its runs, timed or not, include those on the perfect crystal, and the semilocal search for the defect's structures."]}}